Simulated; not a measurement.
{"formula": "Cu2ZrSn2S5", "space_group": "C2/m", "property": "large polarons", "method": {"name": "r²SCAN, by Fröhlich's model and Feynman's solution of it, from the band masses, the Born charges and the vibrations at Γ", "program": "dft", "known_error": "In our tests on six simple semiconductors and halides, the electrons' coupling lay within 20% of the value that follows from measurements in five (listed by Devreese, arXiv:cond-mat/0004497) and was half of it in CuCl (whose measured phonon we took from memory), and holes, edges of d or f bands and compounds of Pb, Bi or Po weren't tested."}, "notes": ["Spin–orbit coupling is left out. Where an edge is made of the levels of Sn, other than s levels, it can change that carrier's mass severalfold, and the other values change with the mass.", "Masses are in electron masses, at the polar phonons' energy from each band edge, and α is the Fröhlich coupling. The model leaves out short-range forces, which can trap a carrier whatever its α.", "Here k is in the reciprocal vectors of the cell that is given.", "The remaining notes are on the crystal's structure and ground state.", "r²SCAN puts Cu's and Ag's filled d levels too high, so such a compound's gap is typically 0.6 to 1.1 eV too narrow, and can close."], "caution": "Some of these results are doubtful; see the notes after them.", "structure": {"cell": {"a": 13.517, "b": 3.817, "c": 9.175, "beta": 119.58}, "sites": [["Cu", "4i", 0.4596, 0, 0.7171], ["Zr", "2a", 0, 0, 0], ["Sn", "4i", 0.1786, 0, 0.6498], ["S", "2d", 0, 0.5, 0.5], ["S", "4i", 0.152, 0, 0.3252], ["S", "4i", 0.3819, 0, 0.0329]], "relaxed_in": "r²SCAN", "starting_structure": "a calculated one, made by putting other elements into a structure from the Materials Project or the Crystallography Open Database and relaxing it with the learned potential PET-OMat"}, "values": {"electron_frohlich_coupling": null, "electron_polaron_binding_meV": null, "electron_polaron_mass_m_e": null, "hole_frohlich_coupling": null, "hole_polaron_binding_meV": null, "hole_polaron_mass_m_e": null, "mean_longitudinal_polar_phonon_meV": null}, "ground_state": {"method": "r²SCAN", "program": "dft", "energy_above_hull_meV_per_atom": 52, "magnetic_order": "none"}, "notes_on_the_results": {"notes": ["A polar vibration is so soft that the coupling depends on small errors in the forces. The lowest polar one lies at 6i cm⁻¹, and its kinetic energy is 54% Sn, 31% S and 12% Zr. Adding (2.5 meV)² to the square of each vibration's energy changes the coupling by more than our limit of 8%.", "ε∞ is 13.08 and ε₀ is too large to be sure of, and 1/ε∞ − 1/ε₀, as a mean over directions, is 0.0769. The longitudinal polar modes that screen most lie between 8 and 34 meV. One mean stands for them only roughly. Of all this, only ε∞ counts as a value.", "Electrons, at a point near k = (0, 0.48, 0): the conductivity mass is 0.54, and α uses ⟨√m⟩² = 0.67. Summed over the polar modes, α is 1.77, and with a mean phonon of 20 meV the length √(ħ/2mω) is 16.7 Å. The polaron is bound by 36.9 meV, and its mass is 0.82. With the band's anisotropy, the coupling is taken to add to the polaron's mass as α = 2.13 would in a round band. By direction and band, the masses run from about 0.26 to 2.7 or more, so one mass stands for them only roughly. None of these numbers for the electrons counts as a value, since they rest on that soft vibration, and since in r²SCAN another valley at the zone-boundary point k = (0.5, 0.5, −0.5), or a flat stretch of the band, lies within 0.05 eV of their edge, and the model leaves that out.", "Holes, at the zone-boundary point k = (1, 0, 0): the conductivity mass is 0.23, and α uses ⟨√m⟩² = 0.25. Summed over the polar modes, α is 1.09, and with a mean phonon of 20 meV the length √(ħ/2mω) is 27.1 Å. The polaron is bound by 22.5 meV, and its mass is 0.28. By direction and band, the masses run from about 0.14 to 0.69 or more, so one mass stands for them only roughly. None of these numbers for the holes counts as a value, since they rest on that soft vibration.", "The lowest vibration at Γ, at 6i cm⁻¹, is too near zero to tell whether the crystal would distort.", "With so narrow a calculated gap, ε∞ and a light band's mass can be far off, and the polarons' values with them."]}, "run_times": {"this_property": ["r²SCAN DFPT Γ-point phonons, permittivity and Born charges with their ground state (10 atoms, 200 k-points, further k-points of its own for the field's response): 1.9 min on 16 vCPUs (AMD EPYC).", "r²SCAN DFPT Γ-point phonons with their ground state (10 atoms, 800 k-points): 3.0 min on 16 vCPUs (AMD EPYC).", "r²SCAN single point with band energies, 2 runs (10 atoms, 108 k-points): 10 s (bands at 197 k-points) and 11 s (bands at 105 k-points) on 16 vCPUs (AMD EPYC).", "r²SCAN single point with band energies, 3 runs (10 atoms, 108 k-points): from 11 s (bands at 1 k-point) to 13 s (bands at 7 k-points) on 4 vCPUs (Intel Xeon), summing to 36 s.", "Together these used 87 vCPU-minutes."]}}